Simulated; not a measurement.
{"formula": "V2Ru5Ge", "space_group": "Pbam", "property": "Bader charges", "method": {"name": "r²SCAN, with Bader's analysis of the density", "program": "our DFT code", "known_error": "In our tests on over 100 crystals, our DFT code's and VASP's mean charges of an element differed by 0.01 e in the median, and by about 0.3 e at most, in perchlorates, where our DFT code's match a calculation with all the electrons."}, "notes": ["Sites are numbered by element in the order of the structure's list, and are given only where an element's atoms differ by 0.05 e or more.", "A Bader charge is not an oxidation state: in a salt it's usually smaller, and in an alloy it also counts how the atoms share the space.", "Our own script averages the atoms' charges, and gives any maximum of the density on a bond between two like atoms of a non-metal or metalloid to those atoms.", "Electrons between the atoms, as in an electride, count as an atom's unless the density has a maximum there."], "structure": {"cell": {"a": 5.247, "b": 10.105, "c": 4.055}, "sites": [["V", "4g", 0.1487, 0.1401, 0], ["Ru", "2b", 0, 0, 0.5], ["Ru", "4g", 0.1789, 0.3879, 0], ["Ru", "4h", 0.1184, 0.738, 0.5], ["Ge", "2d", 0, 0.5, 0.5]], "relaxed_in": "r²SCAN", "starting_structure": "a calculated one from the Alexandria database"}, "values": {"mean_charges_e": {"V": 1.21, "Ru": -0.52, "Ge": 0.18}, "charges_of_unlike_sites_e": {"Ru1": -0.53, "Ru2": -0.58, "Ru3": -0.45}, "mean_basin_volumes_Å3": {"V": 9.0, "Ru": 15.5, "Ge": 12.1}}, "ground_state": {"method": "r²SCAN", "program": "our DFT code", "energy_above_hull_meV_per_atom": 12, "magnetic_order": "none"}, "run_times": {"this_property": ["Our DFT code, r²SCAN single point with Bader charges (16 atoms, 400 k-points): 28 s on 16 vCPUs (AMD EPYC)."]}}